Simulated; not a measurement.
{"material": "amorphous Ti₆₈La₃₂ oxide", "nominal_atomic_percent": {"La": 11.27, "O": 64.79, "Ti": 23.94}, "how_its_cells_were_made": "The learned potential PET-MAD-S 1.6 cooled 6 melts of about 100 atoms (starting temperature 3200 to 3800 K) at 70 to 84 K/ps, with its pressure corrected to DFT's, to 45% of their starting temperature, and then to 300 K in a few ps. VASP, in r²SCAN+rVV10 without spin, then relaxed each glass's atoms and volume at 0 K. Springs kept the hot anions from pairing. So fast a quench leaves more disorder than a real glass has, and the composition may really crystallise or unmix.", "cell": "Number 3 of 6. One cell's values scatter about the glass's.", "atoms_in_the_cell": {"La": 12, "O": 66, "Ti": 24}, "structure": {"method": "A learned potential's quench, last relaxed in r²SCAN+rVV10 by our DFT code.", "cubic_cell_side_angstrom": 10.859, "positions_angstrom": {"La": [[3.81, 9.09, 6.22], [10.61, 6.81, 0.97], [1.77, 1.28, 4.97], [0.47, 6.87, 7.64], [6.9, 8.09, 1.07], [9.69, 9.77, 9.75], [7.79, 5.0, 5.96], [2.13, 3.96, 9.88], [4.86, 1.04, 0.1], [5.25, 2.93, 3.86], [9.47, 10.46, 2.55], [4.69, 6.4, 8.49]], "O": [[3.86, 9.94, 9.72], [5.31, 7.81, 10.25], [6.42, 10.22, 10.71], [5.92, 4.86, 7.31], [7.44, 7.22, 5.93], [5.93, 5.25, 4.38], [0.85, 9.22, 3.06], [2.96, 0.4, 6.79], [2.67, 8.0, 8.24], [5.48, 0.34, 5.14], [5.7, 8.35, 7.62], [10.7, 5.25, 9.62], [0.85, 3.63, 3.74], [8.47, 6.25, 0.08], [7.66, 8.62, 9.23], [10.61, 2.12, 9.47], [4.75, 9.24, 2.02], [1.27, 5.21, 5.72], [6.48, 3.89, 1.77], [9.37, 4.98, 2.91], [3.85, 6.46, 5.74], [3.31, 10.18, 4.03], [8.7, 6.37, 8.08], [0.92, 3.06, 1.04], [3.14, 7.41, 3.05], [1.34, 8.4, 5.76], [8.19, 3.64, 8.41], [9.3, 8.8, 1.0], [3.93, 3.44, 1.01], [5.05, 6.2, 1.85], [1.86, 5.41, 1.4], [2.41, 1.61, 10.28], [10.41, 0.8, 4.51], [5.36, 0.17, 7.89], [2.64, 2.03, 2.81], [5.4, 1.07, 2.44], [7.64, 3.17, 3.98], [0.45, 7.97, 9.8], [6.68, 2.05, 9.72], [8.28, 1.2, 5.64], [6.12, 4.78, 9.93], [4.38, 2.84, 8.87], [8.85, 0.93, 0.01], [9.79, 3.71, 5.47], [0.5, 6.62, 3.34], [9.33, 2.19, 2.44], [10.04, 6.57, 5.46], [3.57, 2.96, 5.79], [0.23, 0.56, 1.09], [7.18, 9.87, 3.18], [5.96, 2.37, 6.82], [2.38, 8.13, 0.67], [8.92, 3.61, 0.3], [2.07, 2.49, 7.8], [3.42, 4.69, 3.71], [7.56, 9.75, 6.3], [2.79, 10.62, 1.32], [3.71, 5.68, 10.55], [9.64, 8.95, 7.4], [9.47, 9.22, 4.7], [8.44, 0.57, 8.08], [7.93, 7.32, 3.18], [0.07, 0.57, 7.0], [1.18, 10.36, 9.24], [5.47, 8.19, 4.41], [2.7, 5.17, 7.83]], "Ti": [[6.17, 3.5, 8.52], [3.22, 6.65, 1.27], [7.88, 8.17, 7.5], [5.35, 10.34, 3.3], [2.94, 4.85, 6.05], [2.25, 8.96, 9.72], [8.88, 5.2, 9.55], [1.04, 1.19, 8.48], [5.2, 4.69, 0.68], [2.73, 9.22, 2.56], [0.17, 8.1, 4.49], [9.23, 2.32, 4.51], [5.63, 9.34, 9.32], [10.14, 2.23, 0.6], [1.89, 1.28, 1.14], [7.46, 8.36, 4.45], [8.27, 3.79, 2.17], [4.7, 6.47, 4.03], [8.42, 1.89, 9.28], [10.73, 5.23, 4.35], [6.58, 0.54, 6.57], [4.03, 1.85, 7.32], [2.18, 3.87, 2.58], [9.45, 10.58, 6.2]]}}, "density": {"method": "The volume that VASP's r²SCAN+rVV10 gave after the learned potential's quench.", "known_error": "It was 4% from the measured density (root mean square) in 45 oxide glasses and dense films.", "g_per_cm3": 5.02}, "thermal_conductivity": {"method": "Calculated by the harmonic theory of Allen and Feldman, in r²SCAN+rVV10 without spin, by our plane-wave PAW DFT code. That relaxed the cell's atoms again at its volume, to 0.003 eV/Å, and found its force constants by perturbation theory, at 500 eV and Γ. They were interpolated to 4×4×4 wavevectors, with the long-ranged forces of the Born charges. A mode's diffusivity sums its couplings to the others by the heat flux, and we gave that sum's delta function a Gaussian's standard deviation of 1.1 meV, which is four spacings of the lower half of the modes. The modes have Bose–Einstein statistics, and the structure is frozen at every temperature. Anharmonicity, the long free paths of sound waves, any electrons' heat and a film's interfaces are left out.", "known_error": "It usually reads low, and it failed its check on films. For about 55 bulk oxide glasses at room temperature, it gave a median 0.8 of the measured value, and 0.65 to 1.1 for eight in ten. About a quarter of those were measured as diffusivities, which we multiplied by our own heat capacities. For 19 oxide and nitride films the median was 0.8 too, but that range was 0.5 to 1.6, and it predicted the changes between one laboratory's films no better than assuming none. In–Zn and In–Ga–Zn oxides read 0.45 to 0.75, and no oxide of Hf or Zr could be checked. Other temperatures are nearly unchecked, and the cold values can be much lower still, as Si₃N₄'s was at 100 K.", "at_300_k_w_per_m_k": 0.929, "along_x_y_and_z_at_300_k_w_per_m_k": [0.984, 0.937, 0.866], "by_temperature_w_per_m_k": {"100 K": 0.436, "150 K": 0.623, "200 K": 0.761, "250 K": 0.859, "300 K": 0.929, "400 K": 1.02, "500 K": 1.07, "600 K": 1.09}}, "dielectric_response": {"method": "Perturbation theory in r²SCAN+rVV10 by our DFT code, on a shifted 2×2×2 mesh, with the ions' part from the harmonic modes at Γ. One soft mode can dominate that part in a cell.", "known_error": "These weren't themselves checked against measurements. In 356 oxide cells both constants were a median 2% above those of a method in VASP, whose static constant erred by about 25% against measured oxides. That one was 1.6 to 1.8 times too high for five of nine films with much La or Zr, and only 0.4 to 0.6 of the four highest measured constants, those of Nb₂O₅, SrTa₂O₆, LaLuO₃ and a bismuth borate.", "electronic_dielectric_constant": 4.99, "static_dielectric_constant": 29.3, "mean_born_charges_e": {"La": 4.39, "O": -2.58, "Ti": 4.9}}, "run_times": ["r²SCAN+rVV10 relaxation, perturbation theory with a field and Allen–Feldman sums in our DFT code (102 atoms): 658 s on 16 vCPUs (AMD EPYC)."]}